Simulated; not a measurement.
{"formula": "Li2PtF6", "space_group": "P4_2/mnm", "property": "Bader charges", "method": {"name": "r²SCAN, with Bader's analysis of the density", "program": "our DFT code", "known_error": "In our tests on over 100 crystals, our DFT code's and VASP's mean charges of an element differed by 0.01 e in the median, and by about 0.3 e at most, in perchlorates, where our DFT code's match a calculation with all the electrons."}, "notes": ["A Bader charge is not an oxidation state: in a salt it's usually smaller, and in an alloy it also counts how the atoms share the space.", "Our own script averages the atoms' charges, and gives any maximum of the density on a bond between two like atoms of a non-metal or metalloid to those atoms.", "The values leave out spin–orbit coupling.", "The remaining notes are on the crystal's structure and ground state.", "In our tests on compounds of Rh, Ir, Pd, Pt or Au with oxygen or a halogen, the gap in r²SCAN was typically 30 to 50% narrower than HSE06's, which may itself be too wide.", "With spin–orbit coupling a gap in r²SCAN is usually too narrow, so it needn't be nearer the real one than the gap without."], "structure": {"cell": {"a": 4.625, "c": 9.115}, "sites": [["Li", "4e", 0, 0, 0.3366], ["Pt", "2a", 0, 0, 0], ["F", "4f", 0.2973, 0.2973, 0], ["F", "8j", 0.3063, 0.3063, 0.3379]], "relaxed_in": "r²SCAN", "starting_structure": "a measured one from the Crystallography Open Database"}, "values": {"mean_charges_e": {"Li": 0.92, "Pt": 2.04, "F": -0.65}, "mean_basin_volumes_Å3": {"Li": 2.9, "Pt": 12.2, "F": 13.2}}, "ground_state": {"method": "r²SCAN", "program": "our DFT code", "energy_above_hull_meV_per_atom": 0, "magnetic_order": "none"}, "run_times": {"this_property": ["Our DFT code, r²SCAN single point with Bader charges (18 atoms, 192 k-points): 11 s on 4 vCPUs (AMD EPYC)."]}}